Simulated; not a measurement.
{"formula": "Mg17GaAl11", "space_group": "Cm", "property": "surface energy and work function", "of": {"face": "(1 1 0)", "terminations": ["2 Mg, with 2 Al at 0.22 Å beneath it as cut", "2 Mg, with GaAl at 0.21 Å beneath it as cut"]}, "method": {"name": "r²SCAN on a slab", "program": "dft", "known_error": "In our r²SCAN tests, work functions were 0.2 eV too low on average and up to 0.7 (37 faces of 16 crystals), and five elements' mean surface energies within 21% of measurement; compounds' are untested."}, "notes": ["The surface stress is rough: in our test on one face of a metal, it went from 0.8 to 1.9 N/m with the mesh and the thickness.", "The slab's two sides differ, so its energy and stress are their means, and any pair of numbers is in the order of the terminations.", "The slab is bare and stoichiometric. A learned potential (PET-OMat) chose its cut and starting positions, from which r²SCAN relaxed it, with its middle held. A reconstruction may have been missed, and no other thickness was tried."], "values": {"mean_surface_energy_J_per_m2": 0.7, "work_function_eV": [3.78, 3.77], "mean_tensile_surface_stress_averaged_over_directions_N_per_m": 1.4, "outer_atoms_move_out_from_slab_middle_A": [{"Mg": -0.02}, {"Mg": -0.02}]}, "structure": {"cell": {"a": 10.451, "b": 14.769, "c": 9.056, "beta": 125.29}, "sites": [["Mg", "2a", 0, 0, 0], ["Mg", "2a", 0.0004, 0, 0.3446], ["Mg", "2a", 0.3174, 0, 0.0594], ["Mg", "2a", 0.3433, 0, 0.6863], ["Mg", "2a", 0.6037, 0, 0.6332], ["Mg", "4b", 0.0153, 0.3015, 0.6621], ["Mg", "4b", 0.0412, 0.3563, 0.3464], ["Mg", "4b", 0.1993, 0.1989, 0.0291], ["Mg", "4b", 0.3276, 0.327, 0.3456], ["Mg", "4b", 0.3423, 0.3421, 0.7424], ["Mg", "4b", 0.4453, 0.1572, 0.9481], ["Ga", "2a", 0.6307, 0, 0.1636], ["Al", "2a", 0.8127, 0, 0.5235], ["Al", "4b", 0.0927, 0.0927, 0.7114], ["Al", "4b", 0.1841, 0.1833, 0.531], ["Al", "4b", 0.2262, 0.4075, 0.9795], ["Al", "4b", 0.2764, 0.0907, 0.3443], ["Al", "4b", 0.4979, 0.3164, 0.1597]], "relaxed_in": "r²SCAN", "starting_structure": "a calculated one from the Materials Project", "slab": {"atoms": 58, "thickness_A": 14.8, "surface_cell": {"a": 9.05, "b": 9.06, "gamma": 109.5}}}, "ground_state": {"method": "r²SCAN", "program": "dft", "energy_above_hull_meV_per_atom": 5, "magnetic_order": "none"}, "notes_on_the_results": {"notes": ["The cut breaks 18.1 Mg–Mg (3.02 to 3.52 Å), 16.8 Mg–Al (2.87 to 3.16 Å) and 3.9 Mg–Ga (2.84 to 3.15 Å) bonds per nm², for the two new faces together.", "Another cut of this face gives 0.79 J/m², as the mean of its two sides."]}, "run_times": {"this_property": ["The learned potential PET-OMat, first guess at the structure, which DFT may not use (29 atoms): 9 s on 4 vCPUs (Intel Xeon).", "The learned potential PET-OMat, screening and relaxations of candidate slabs, 3 runs (at most 112 atoms): from 52 s (1 face) to 3.0 min (12 faces) on 16 vCPUs, summing to 4.9 min.", "r²SCAN relaxation in a fixed cell, 6 runs (58 atoms, 16 k-points, cell with vacuum, 4 steps): 69 s to 2.4 min each on 16 vCPUs (Intel Xeon), summing to 11 min.", "r²SCAN single point, 9 runs: from 80 s (29 atoms, 324 k-points) to 2.8 min (58 atoms, 36 k-points, cell with vacuum) on 16 vCPUs (Intel Xeon), summing to 20 min.", "Together these used 9.5 vCPU-hours.", "These runs were for 6 cuts of its faces together."]}}